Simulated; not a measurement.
{"material": "Si₀.₁₅₆₂₅Ge₀.₈₄₃₇₅/Ge on Ge(110)", "family": "junctions of silicon, germanium and tin", "design": {"substrate": "Ge", "face": "110", "first": "Si0.15625Ge0.84375", "second": "Ge"}, "junction": "Si₀.₁₅₆₂₅Ge₀.₈₄₃₇₅/Ge on Ge(110)", "substrate": "Ge", "face": "110", "method": "VASP. Each layer is strained to the substrate's lattice and relaxed in r²SCAN+rVV10. Its band edges are HSE06's, plus the shift that spin–orbit coupling gives the valence edge in r²SCAN. A superlattice of the two, relaxed in r²SCAN, lines them up. An alloy's conduction edge is the centre of its lowest unfolded valley. Its valence edge comes from the centre of its cell's three top levels, split again by the standard three-band formula, with its parents' calculated splitting under this strain and the cell's own strength of spin–orbit coupling.", "check_against_measurements": {"summary": "Against 19 measured junctions on (001), the barrier for holes missed by 0.10 eV on average, which passed narrowly. Most were measured by only one laboratory each, 17 have pure silicon as one side, and only three differ in tin, by up to 10%. The four barriers for electrons all join silicon to alloys with at most 35% germanium, so those in germanium-rich or tin alloys are unchecked, as are junctions of germanium with its tin alloys, the (110) face and the gaps.", "properties": {"barrier for holes": {"bar": "met", "least_change_taken_as_resolved": "0.2 eV"}, "barrier for electrons": {"bar": "missed, with only four measured junctions against the six needed, though those were 0.05 eV off on average", "least_change_taken_as_resolved": "0.2 eV"}}}, "limits": "The atoms are at rest and the interfaces abrupt. Each layer is taken as coherent and uniform, whether or not it could be grown so. This method's gaps are mostly too small, by up to about 0.3 eV in cubic III–V compounds, 0.5 in cubic II–VI ones and 0.9 in ZnO, so it can close a narrow gap that is really open. Against the centre of the top levels in cells of 256 atoms, in r²SCAN without spin–orbit coupling, an alloy's valence edge was mostly within 0.04 eV, but up to 0.12 too low in alloys of very unlike anions, whose highest, partly localised level lay up to 0.18 above it. The small cell also mixes the valleys, so the conduction edge can lie 0.3 eV above the cell's lowest level, and is then uncertain by about 0.1.", "definition": "A barrier is the step in energy that a carrier meets in passing from the first layer into the second, as the mean of the superlattice's two interfaces. For electrons it is the second layer's conduction edge less the first's, and for holes the first layer's valence edge less the second's.", "barriers_eV": {"HSE06": {"electrons": 0.039, "holes": -0.077}, "HSE06 with spin–orbit coupling": {"electrons": 0.039, "holes": -0.108}}, "alignment_as_calculated": "of type II, with electrons in the first layer and holes in the second, whose edges lie 0.68 eV apart, though its smaller barrier is near enough to zero for the method's error to change the type", "first_layer": {"material": "Si0.15625Ge0.84375", "cell": "one special quasirandom structure of 32 atoms", "unstrained_a_by_Vegards_law_A": 5.616, "mean_strain_in_plane_percent": 0.61, "strain_along_growth_axis_percent": -0.36, "mean_tensile_stress_in_plane_GPa": 1.2, "mean_bond_lengths_A": {"Ge–Ge": 2.451, "Si–Ge": 2.412, "Si–Si": 2.37}, "band_gap_eV": {"HSE06": 0.849, "HSE06 with spin–orbit coupling": 0.785}, "HSE06_valleys_above_conduction_edge_eV": {"L": [0.0, 0.02, 0.11, 0.12], "Δ": [0.14, 0.14, 0.16], "X": [0.26, 0.28, 0.26], "Γ": [0.38]}, "splitting_of_top_two_valence_bands_from_its_parents_under_this_strain_eV": 0.051, "small_cells_own_highest_level_above_the_valence_edge_eV": 0.007, "structure_before_relaxing": {"cell_A": [[7.99, 0.0, 0.0], [0.0, 11.3, 0.0], [0.0, 0.0, 7.914]], "symbols": ["Si", "Ge", "Ge", "Ge", "Ge", "Ge", "Si", "Si", "Si", "Ge", "Ge", "Ge", "Ge", "Ge", "Ge", "Ge", "Ge", "Ge", "Ge", "Ge", "Ge", "Ge", "Ge", "Ge", "Si", "Ge", "Ge", "Ge", "Ge", "Ge", "Ge", "Ge"], "positions_A": [[0.0, 0.0, 0.989], [0.0, 1.412, 2.968], [1.998, 2.825, 2.968], [1.998, 4.238, 0.989], [0.0, 0.0, 4.946], [0.0, 1.412, 6.924], [1.998, 2.825, 6.924], [1.998, 4.238, 4.946], [0.0, 5.65, 0.989], [0.0, 7.062, 2.968], [1.998, 8.475, 2.968], [1.998, 9.888, 0.989], [0.0, 5.65, 4.946], [0.0, 7.062, 6.924], [1.998, 8.475, 6.924], [1.998, 9.888, 4.946], [3.995, 0.0, 0.989], [3.995, 1.412, 2.968], [5.993, 2.825, 2.968], [5.993, 4.238, 0.989], [3.995, 0.0, 4.946], [3.995, 1.412, 6.924], [5.993, 2.825, 6.924], [5.993, 4.238, 4.946], [3.995, 5.65, 0.989], [3.995, 7.062, 2.968], [5.993, 8.475, 2.968], [5.993, 9.888, 0.989], [3.995, 5.65, 4.946], [3.995, 7.062, 6.924], [5.993, 8.475, 6.924], [5.993, 9.888, 4.946]]}, "structure_after_relaxing": {"cell_A": [[7.99, 0.0, 0.0], [0.0, 11.3, 0.0], [0.0, 0.0, 7.914]], "symbols": ["Si", "Ge", "Ge", "Ge", "Ge", "Ge", "Si", "Si", "Si", "Ge", "Ge", "Ge", "Ge", "Ge", "Ge", "Ge", "Ge", "Ge", "Ge", "Ge", "Ge", "Ge", "Ge", "Ge", "Si", "Ge", "Ge", "Ge", "Ge", "Ge", "Ge", "Ge"], "positions_A": [[0.008, 0.01, 0.984], [0.006, 1.405, 2.94], [1.993, 2.85, 2.982], [1.997, 4.265, 0.962], [0.004, 0.002, 4.95], [0.032, 1.429, 6.951], [1.993, 2.85, 6.912], [1.993, 4.212, 4.972], [0.004, 5.642, 0.986], [0.008, 7.031, 2.945], [1.993, 8.465, 2.955], [1.969, 9.914, 0.989], [0.031, 5.617, 4.951], [0.004, 7.037, 6.948], [1.993, 8.464, 6.938], [1.997, 9.877, 4.946], [3.986, 0.01, 0.985], [3.991, 1.429, 2.967], [5.998, 2.827, 2.955], [5.993, 4.287, 0.989], [3.991, 0.003, 4.95], [3.964, 1.452, 6.925], [5.997, 2.828, 6.937], [5.998, 4.233, 4.947], [3.991, 5.642, 0.986], [3.986, 7.037, 2.941], [5.997, 8.459, 2.959], [6.02, 9.92, 0.985], [3.964, 5.617, 4.951], [3.991, 7.043, 6.953], [5.997, 8.459, 6.933], [5.993, 9.884, 4.95]]}}, "second_layer": {"material": "Ge", "cell": "four atoms", "unstrained_a_by_Vegards_law_A": 5.65, "mean_strain_in_plane_percent": 0.0, "strain_along_growth_axis_percent": -0.0, "mean_tensile_stress_in_plane_GPa": -0.1, "mean_bond_lengths_A": {"Ge–Ge": 2.447}, "band_gap_eV": {"HSE06": 0.812, "HSE06 with spin–orbit coupling": 0.716}, "HSE06_valleys_above_conduction_edge_eV": {"L": [-0.0, -0.0, 0.0, 0.0], "Γ": [0.09], "Δ": [0.24, 0.24, 0.24], "X": [0.44, 0.44, 0.44]}, "r2SCAN_splitting_of_top_two_valence_bands_eV": 0.0, "structure_before_relaxing": {"cell_A": [[3.995, 0.0, 0.0], [0.0, 5.65, 0.0], [0.0, 0.0, 3.995]], "symbols": ["Ge", "Ge", "Ge", "Ge"], "positions_A": [[0.0, 0.0, 0.999], [0.0, 1.412, 2.996], [1.998, 2.825, 2.996], [1.998, 4.238, 0.999]]}, "structure_after_relaxing": {"cell_A": [[3.995, 0.0, 0.0], [0.0, 5.65, 0.0], [0.0, 0.0, 3.995]], "symbols": ["Ge", "Ge", "Ge", "Ge"], "positions_A": [[0.0, 0.0, 0.999], [0.0, 1.412, 2.996], [1.998, 2.825, 2.996], [1.998, 4.238, 0.999]]}}, "superlattice_before_relaxing": {"cell_A": [[7.99, 0.0, 0.0], [0.0, 11.3, 0.0], [0.0, 0.0, 31.808]], "symbols": ["Si", "Ge", "Ge", "Ge", "Ge", "Ge", "Si", "Si", "Si", "Ge", "Ge", "Ge", "Ge", "Ge", "Ge", "Ge", "Ge", "Ge", "Ge", "Ge", "Ge", "Ge", "Ge", "Ge", "Si", "Ge", "Ge", "Ge", "Ge", "Ge", "Ge", "Ge", "Si", "Ge", "Ge", "Ge", "Ge", "Ge", "Si", "Si", "Si", "Ge", "Ge", "Ge", "Ge", "Ge", "Ge", "Ge", "Ge", "Ge", "Ge", "Ge", "Ge", "Ge", "Ge", "Ge", "Si", "Ge", "Ge", "Ge", "Ge", "Ge", "Ge", "Ge", "Ge", "Ge", "Ge", "Ge", "Ge", "Ge", "Ge", "Ge", "Ge", "Ge", "Ge", "Ge", "Ge", "Ge", "Ge", "Ge", "Ge", "Ge", "Ge", "Ge", "Ge", "Ge", "Ge", "Ge", "Ge", "Ge", "Ge", "Ge", "Ge", "Ge", "Ge", "Ge", "Ge", "Ge", "Ge", "Ge", "Ge", "Ge", "Ge", "Ge", "Ge", "Ge", "Ge", "Ge", "Ge", "Ge", "Ge", "Ge", "Ge", "Ge", "Ge", "Ge", "Ge", "Ge", "Ge", "Ge", "Ge", "Ge", "Ge", "Ge", "Ge", "Ge", "Ge", "Ge"], "positions_A": [[0.008, 0.01, 0.984], [0.006, 1.405, 2.94], [1.993, 2.85, 2.982], [1.997, 4.265, 0.962], [0.004, 0.002, 4.95], [0.032, 1.429, 6.951], [1.993, 2.85, 6.912], [1.993, 4.212, 4.972], [0.004, 5.642, 0.986], [0.008, 7.031, 2.945], [1.993, 8.465, 2.955], [1.969, 9.914, 0.989], [0.031, 5.617, 4.951], [0.004, 7.037, 6.948], [1.993, 8.464, 6.938], [1.997, 9.877, 4.946], [3.986, 0.01, 0.985], [3.991, 1.429, 2.967], [5.998, 2.827, 2.955], [5.993, 4.287, 0.989], [3.991, 0.003, 4.95], [3.964, 1.452, 6.925], [5.997, 2.828, 6.937], [5.998, 4.233, 4.947], [3.991, 5.642, 0.986], [3.986, 7.037, 2.941], [5.997, 8.459, 2.959], [6.02, 9.92, 0.985], [3.964, 5.617, 4.951], [3.991, 7.043, 6.953], [5.997, 8.459, 6.933], [5.993, 9.884, 4.95], [0.008, 0.01, 8.898], [0.006, 1.405, 10.854], [1.993, 2.85, 10.896], [1.997, 4.265, 8.876], [0.004, 0.002, 12.864], [0.032, 1.429, 14.865], [1.993, 2.85, 14.826], [1.993, 4.212, 12.886], [0.004, 5.642, 8.9], [0.008, 7.031, 10.859], [1.993, 8.465, 10.869], [1.969, 9.914, 8.903], [0.031, 5.617, 12.865], [0.004, 7.037, 14.862], [1.993, 8.464, 14.852], [1.997, 9.877, 12.86], [3.986, 0.01, 8.899], [3.991, 1.429, 10.881], [5.998, 2.827, 10.869], [5.993, 4.287, 8.903], [3.991, 0.003, 12.864], [3.964, 1.452, 14.839], [5.997, 2.828, 14.851], [5.998, 4.233, 12.861], [3.991, 5.642, 8.9], [3.986, 7.037, 10.855], [5.997, 8.459, 10.873], [6.02, 9.92, 8.898], [3.964, 5.617, 12.865], [3.991, 7.043, 14.867], [5.997, 8.459, 14.847], [5.993, 9.884, 12.864], [7.99, 0.0, 16.827], [7.99, 1.412, 18.824], [1.998, 2.825, 18.824], [1.998, 4.238, 16.827], [7.99, 0.0, 20.822], [7.99, 1.412, 22.819], [1.998, 2.825, 22.819], [1.998, 4.238, 20.822], [7.99, 0.0, 24.817], [7.99, 1.412, 26.815], [1.998, 2.825, 26.815], [1.998, 4.238, 24.817], [7.99, 0.0, 28.812], [7.99, 1.412, 30.81], [1.998, 2.825, 30.81], [1.998, 4.238, 28.812], [7.99, 5.65, 16.827], [7.99, 7.062, 18.824], [1.998, 8.475, 18.824], [1.998, 9.888, 16.827], [7.99, 5.65, 20.822], [7.99, 7.062, 22.819], [1.998, 8.475, 22.819], [1.998, 9.888, 20.822], [7.99, 5.65, 24.817], [7.99, 7.062, 26.815], [1.998, 8.475, 26.815], [1.998, 9.888, 24.817], [7.99, 5.65, 28.812], [7.99, 7.062, 30.81], [1.998, 8.475, 30.81], [1.998, 9.888, 28.812], [3.995, 0.0, 16.827], [3.995, 1.412, 18.824], [5.993, 2.825, 18.824], [5.993, 4.238, 16.827], [3.995, 0.0, 20.822], [3.995, 1.412, 22.819], [5.993, 2.825, 22.819], [5.993, 4.238, 20.822], [3.995, 0.0, 24.817], [3.995, 1.412, 26.815], [5.993, 2.825, 26.815], [5.993, 4.238, 24.817], [3.995, 0.0, 28.812], [3.995, 1.412, 30.81], [5.993, 2.825, 30.81], [5.993, 4.238, 28.812], [3.995, 5.65, 16.827], [3.995, 7.062, 18.824], [5.993, 8.475, 18.824], [5.993, 9.888, 16.827], [3.995, 5.65, 20.822], [3.995, 7.062, 22.819], [5.993, 8.475, 22.819], [5.993, 9.888, 20.822], [3.995, 5.65, 24.817], [3.995, 7.062, 26.815], [5.993, 8.475, 26.815], [5.993, 9.888, 24.817], [3.995, 5.65, 28.812], [3.995, 7.062, 30.81], [5.993, 8.475, 30.81], [5.993, 9.888, 28.812]]}, "superlattice_after_relaxing": {"cell_A": [[7.99, 0.0, 0.0], [0.0, 11.3, 0.0], [0.0, 0.0, 31.808]], "symbols": ["Si", "Ge", "Ge", "Ge", "Ge", "Ge", "Si", "Si", "Si", "Ge", "Ge", "Ge", "Ge", "Ge", "Ge", "Ge", "Ge", "Ge", "Ge", "Ge", "Ge", "Ge", "Ge", "Ge", "Si", "Ge", "Ge", "Ge", "Ge", "Ge", "Ge", "Ge", "Si", "Ge", "Ge", "Ge", "Ge", "Ge", "Si", "Si", "Si", "Ge", "Ge", "Ge", "Ge", "Ge", "Ge", "Ge", "Ge", "Ge", "Ge", "Ge", "Ge", "Ge", "Ge", "Ge", "Si", "Ge", "Ge", "Ge", "Ge", "Ge", "Ge", "Ge", "Ge", "Ge", "Ge", "Ge", "Ge", "Ge", "Ge", "Ge", "Ge", "Ge", "Ge", "Ge", "Ge", "Ge", "Ge", "Ge", "Ge", "Ge", "Ge", "Ge", "Ge", "Ge", "Ge", "Ge", "Ge", "Ge", "Ge", "Ge", "Ge", "Ge", "Ge", "Ge", "Ge", "Ge", "Ge", "Ge", "Ge", "Ge", "Ge", "Ge", "Ge", "Ge", "Ge", "Ge", "Ge", "Ge", "Ge", "Ge", "Ge", "Ge", "Ge", "Ge", "Ge", "Ge", "Ge", "Ge", "Ge", "Ge", "Ge", "Ge", "Ge", "Ge", "Ge", "Ge"], "positions_A": [[0.001, 0.002, 0.986], [0.007, 1.407, 2.933], [1.993, 2.855, 2.993], [1.997, 4.29, 0.996], [0.005, 0.006, 4.945], [0.034, 1.431, 6.946], [1.994, 2.851, 6.915], [1.993, 4.21, 4.98], [-0.0, 5.651, 0.981], [0.007, 7.032, 2.943], [1.993, 8.465, 2.945], [1.968, 9.914, 0.976], [0.034, 5.616, 4.948], [0.004, 7.038, 6.943], [1.993, 8.466, 6.932], [1.997, 9.878, 4.938], [3.993, 0.001, 0.982], [3.99, 1.432, 2.959], [5.999, 2.829, 2.945], [5.993, 4.29, 0.977], [3.99, 0.006, 4.945], [3.963, 1.454, 6.921], [5.998, 2.828, 6.933], [5.998, 4.233, 4.94], [3.995, 5.651, 0.983], [3.988, 7.038, 2.939], [5.997, 8.455, 2.964], [6.021, 9.911, 0.991], [3.963, 5.616, 4.947], [3.992, 7.044, 6.947], [5.997, 8.461, 6.93], [5.994, 9.888, 4.949], [0.009, 0.012, 8.89], [0.007, 1.408, 10.842], [1.993, 2.853, 10.89], [1.998, 4.268, 8.873], [0.005, 0.003, 12.848], [0.034, 1.441, 14.832], [1.998, 2.845, 14.807], [1.996, 4.214, 12.877], [0.005, 5.642, 8.892], [0.009, 7.029, 10.85], [1.993, 8.465, 10.865], [1.969, 9.915, 8.899], [0.033, 5.618, 12.858], [0.005, 7.054, 14.84], [1.999, 8.471, 14.851], [1.998, 9.881, 12.856], [3.986, 0.011, 8.895], [3.991, 1.433, 10.877], [6.0, 2.831, 10.867], [5.993, 4.289, 8.897], [3.991, 0.003, 12.859], [3.961, 1.441, 14.841], [5.993, 2.819, 14.848], [5.996, 4.236, 12.862], [3.991, 5.643, 8.89], [3.987, 7.039, 10.842], [5.998, 8.459, 10.869], [6.021, 9.922, 8.895], [3.963, 5.617, 12.848], [3.99, 7.051, 14.835], [5.992, 8.462, 14.84], [5.993, 9.888, 12.859], [7.998, 0.01, 16.824], [7.99, 1.41, 18.83], [1.997, 2.822, 18.813], [1.997, 4.211, 16.791], [7.99, -0.003, 20.826], [7.99, 1.411, 22.824], [1.997, 2.826, 22.814], [1.997, 4.239, 20.812], [7.99, 0.0, 24.825], [7.99, 1.41, 26.827], [1.998, 2.824, 26.82], [1.997, 4.235, 24.819], [7.99, -0.001, 28.83], [7.989, 1.4, 30.843], [1.992, 2.831, 30.828], [1.995, 4.235, 28.821], [7.996, 5.639, 16.832], [7.991, 7.06, 18.825], [1.997, 8.474, 18.832], [1.998, 9.888, 16.841], [7.989, 5.651, 20.824], [7.99, 7.06, 22.825], [1.997, 8.474, 22.825], [1.997, 9.885, 20.828], [7.99, 5.65, 24.824], [7.99, 7.063, 26.824], [1.998, 8.475, 26.819], [1.997, 9.886, 24.821], [7.989, 5.649, 28.821], [7.989, 7.042, 30.835], [1.992, 8.467, 30.813], [1.997, 9.882, 28.818], [3.988, 0.01, 16.83], [3.995, 1.411, 18.832], [5.993, 2.823, 18.833], [5.993, 4.235, 16.839], [3.995, -0.003, 20.826], [3.995, 1.412, 22.821], [5.992, 2.825, 22.823], [5.993, 4.237, 20.827], [3.994, -0.0, 24.819], [3.995, 1.408, 26.818], [5.992, 2.822, 26.817], [5.992, 4.236, 24.821], [3.994, 0.0, 28.819], [3.996, 1.426, 30.809], [5.998, 2.834, 30.814], [5.994, 4.234, 28.812], [3.989, 5.639, 16.831], [3.994, 7.06, 18.824], [5.993, 8.479, 18.819], [5.992, 9.898, 16.821], [3.996, 5.651, 20.825], [3.994, 7.06, 22.826], [5.993, 8.473, 22.822], [5.992, 9.884, 20.823], [3.995, 5.649, 24.826], [3.994, 7.06, 26.828], [5.992, 8.475, 26.819], [5.992, 9.886, 24.82], [3.995, 5.65, 28.831], [3.996, 7.052, 30.844], [5.998, 8.471, 30.819], [5.992, 9.883, 28.82]]}, "run_times": ["r²SCAN+rVV10 relaxation of a strained layer in VASP, 2 runs (4 to 32 atoms): 65 to 1,902 s each on 16 vCPUs (AMD EPYC, Intel Xeon).", "r²SCAN and HSE06 levels of a strained layer in VASP, 2 runs (4 to 32 atoms): 246 to 2,332 s each on 16 vCPUs (Intel Xeon).", "r²SCAN levels of a strained layer, without and with spin–orbit coupling, in VASP, 2 runs (4 to 32 atoms): 62 to 1,077 s each on 16 vCPUs (AMD EPYC, Intel Xeon).", "r²SCAN relaxation of the superlattice in VASP (128 atoms): 2,555 s on 60 vCPUs (AMD EPYC)."]}